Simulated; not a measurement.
{"formula": "In2TeSe", "space_group": "P-6m2", "property": "point defect", "of": {"defect": "Se vacancy"}, "method": {"name": "r²SCAN+rVV10 supercell at one k-point, searched from several starting structures in PBEsol, corrected for its size, and set against HSE06's band edges", "program": "VASP 6.6.1, with our DFT code for the band edges and the permittivity, and pydefect 0.10.1 for the correction", "known_error": "Seven anion vacancies' levels were 0.6 eV from measured ones on average; formation energies were 0.5 eV off for Schottky and Frenkel pairs, nearly all in halides, and a like calculation of neutral oxygen vacancies was 0.8 eV off."}, "notes": ["Charges from +2 to −2 were calculated, in a supercell of 56 atoms whose images lie 11.0 Å apart. There, at one mean-value k-point, away from Γ, VASP relaxed 15 defect structures with PBEsol, and then, with r²SCAN+rVV10, the best at each charge that the defect held. A relaxation stops, often at its first step in the second functional, once it is predicted to gain under 4 meV more in the first or 8 meV in the second, and that gain is counted. One that runs out of steps may have up to 50 meV left. The size correction (after Kumagai and Oba) uses a static permittivity taken as 8.6 to 11.2 by axis. In our DFT code's perturbation theory with r²SCAN a polar vibration is too near zero in frequency to fix the permittivity, and that vibration is taken as real and very soft. That functional gives this crystal a direct gap of only 0.43 eV, so the permittivity is a rough one, from a coarse k-mesh that avoids the points of high symmetry."], "caution": "Some of these results are doubtful; see the notes after them.", "structure": {"cell": {"a": 4.169, "c": 17.249}, "sites": [["In", "2g", 0, 0, 0.0803], ["In", "2h", "1/3", "2/3", 0.419], ["Te", "2i", "2/3", "1/3", 0.1647], ["Se", "2g", 0, 0, 0.3504]], "relaxed_in": "r²SCAN+rVV10", "starting_structure": "a calculated one, made by putting other elements into a structure from the Materials Project or the Crystallography Open Database and relaxing it with the learned potential PET-OMat"}, "values": {"host_band_gap_eV": 0.7, "stable_charges": [0, -1], "transition_levels": [{"charges": "0/-1", "above_valence_band_eV": 0.62, "below_conduction_band_eV": 0.08}], "formation_energy_with_fermi_level_at_valence_band_top_eV": {"+1": 1.97, "0": 1.6, "-1": 2.22}, "formation_energy_with_fermi_level_in_mid_gap_eV": 1.6, "growth_for_these_energies": {"favours_the_defect": "most", "chemical_potentials_from_elements_at_0_K_eV": {"Se": -1.3}, "in_equilibrium_with": ["the phases into which the crystal would decompose, in its place", "solid InSe from the Materials Project", "solid InTe (structure by analogy)", "solid In₄Te₃ from the Materials Project"]}, "opposite_growth": {"chemical_potentials_from_elements_at_0_K_eV": {"Se": -0.79}, "in_equilibrium_with": ["the phases into which the crystal would decompose, in its place", "solid InSe from the Materials Project", "solid InTe (structure by analogy)", "solid In₇Te₁₀ from the Materials Project"], "adds_to_formation_energy_eV": 0.51}, "unpaired_electrons": {"0": 0, "-1": 1}}, "ground_state": {"method": "r²SCAN+rVV10", "program": "our DFT code", "energy_above_hull_meV_per_atom": 19, "magnetic_order": "none"}, "notes_on_the_results": {"notes": ["Aligned by the mean electrostatic potential, HSE06's valence-band top lies 0.16 eV below r²SCAN+rVV10's, and its conduction-band bottom 0.16 eV above r²SCAN+rVV10's, whose gap is 0.38 eV with the supercell's settings. These values leave out spin–orbit coupling, which narrows the ground state's gap by 0.09 eV. Unless it is said below, a deep level stays put while those edges move, so its depth changes by that edge's shift.", "No positive state was found to be stable in the gap (though the crossing (+1/0) lies only 0.37 eV inside the valence band).", "At a charge of 0, its 3 nearest In (at first 2.68 Å away) move about 0.3 Å inwards. At a charge of −1, with one unpaired electron and 41% of the atoms' spin on two In, its 3 nearest In (at first 2.68 Å away) move about 0.4 Å inwards.", "These energies put the crystal 19 meV per atom above its competing phases of other formulas, which is within the functional's error, so it is taken as level with them, which narrows the chemical potentials' range or fixes them.", "These numbers aren't settled, and are only for information. With the Fermi level at the valence-band top, the formation energy came out at 2.55 eV at a charge of +2 and 3.22 eV at −2.", "At a charge of +1, where it isn't stable, the last carriers may be the band's own, which only so small a cell holds near the defect. The level (0/−1) lies inside r²SCAN's own conduction band, and would leave the gap if it moved with that edge to HSE06's. The level (0/−1) lies so near the conduction-band bottom that the charge −1 may not be stable.", "The remaining notes are on the crystal's structure and ground state.", "In r²SCAN+rVV10, a gap as narrow as this crystal's is often half the real one, or less."]}, "run_times": {"this_property": ["Our DFT code, r²SCAN single point, 2 runs (8 atoms): 6 s (72 k-points) and 9 s (243 k-points) on 4 vCPUs (AMD EPYC 9R45).", "Our DFT code, r²SCAN single point with band energies, 3 runs (8 atoms): from 11 s (128 k-points, bands at 3 k-points) to 49 s (128 k-points, bands at 78 k-points) on 4 vCPUs (Intel Xeon), summing to 76 s.", "Our DFT code, HSE06 single point (8 atoms, 98 k-points): 52 s on 16 vCPUs (AMD EPYC).", "Our DFT code, r²SCAN DFPT permittivity and Born charges with their ground state (8 atoms, 54 k-points): 12 min on 4 vCPUs (Intel Xeon 6975P-C).", "Our DFT code, r²SCAN DFPT Γ-point phonons with their ground state (8 atoms, 54 k-points): 25 min on 4 vCPUs (Intel Xeon 6975P-C).", "pydefect, finite-size charge corrections, 16 runs: 2 to 4 s each on 4 vCPUs (AMD EPYC), summing to 44 s.", "Its runs, timed or not, include those on the perfect crystal, and any on an element, but not those behind its hull of competing phases."]}}